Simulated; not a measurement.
{"formula": "CdAlAsSe", "space_group": "R3m", "property": "Raman spectrum", "method": {"name": "harmonic modes at Γ, from force constants by displacements in r²SCAN+rVV10, and Born charges and Raman tensors by perturbation theory in r²SCAN, with Placzek's formula for a powder's areas at 532 nm and 300 K, off resonance", "program": "The DFT code, with our own scripts for the modes, their symmetries and their areas", "known_error": "In our tests on 40 insulators, half of 110 measured Raman lines were met within 1.4%, and nine in ten within 7%; the line of largest area was the one that is measured strongest in 8 of 10 crystals (whose spectra we took from memory), and no efficiency was set against a measured one."}, "notes": ["Strongest means of largest area. Widths aren't calculated, and a narrow line may stand taller.", "Only a few kinds of bond are examined in naming a mode's motion, so it may also stretch others.", "The remaining notes are on the crystal's structure and ground state.", "The gap in r²SCAN+rVV10 is typically 20 to 30% too narrow, by our tests."], "caution": "Some of these results are doubtful; see the notes after them.", "structure": {"cell": {"a": 4.104, "c": 20.663}, "sites": [["Cd", "3a", 0, 0, 0], ["Al", "3a", 0, 0, 0.4935], ["As", "3a", 0, 0, 0.1254], ["Se", "3a", 0, 0, 0.6105]], "relaxed_in": "r²SCAN+rVV10", "starting_structure": "a calculated one, made by putting other elements into a structure from the Materials Project or the Crystallography Open Database and relaxing it with the learned potential PET-OMat"}, "values": {"lines_allowed_by_symmetry": 6, "strongest_line_cm-1": 50, "strongest_line_percent_of_area": 45, "strongest_line_efficiency_1e-9_per_cm_per_sr": 500, "total_efficiency_1e-9_per_cm_per_sr": 1100, "lines": [{"frequency_cm-1": 50, "symmetry": "E", "area_percent_of_strongest": 100, "kinetic_energy_and_motion": "As 48%, Cd 27%, Al 17%"}, {"frequency_cm-1": 169, "symmetry": "E", "area_percent_of_strongest": 13, "kinetic_energy_and_motion": "Se 64%, Cd 35%"}, {"frequency_cm-1": 171, "symmetry": "A1", "area_percent_of_strongest": 5, "kinetic_energy_and_motion": "Se 49%, Cd 46%"}, {"frequency_cm-1": 212, "symmetry": "A1", "area_percent_of_strongest": 50, "kinetic_energy_and_motion": "As 72%, Cd 16%"}, {"frequency_cm-1": 345, "symmetry": "E", "area_percent_of_strongest": 45, "kinetic_energy_and_motion": "Al 74%, As 26%; stretches Al–As"}, {"frequency_cm-1": 347, "symmetry": "A1", "area_percent_of_strongest": 9, "kinetic_energy_and_motion": "Al 86%; stretches Al–Se"}], "optical_modes_by_where_symmetry_allows_them": {"Raman and infrared": "3A1 + 3E"}, "mean_electronic_permittivity": 7.42}, "ground_state": {"method": "r²SCAN+rVV10", "program": "dft", "energy_above_hull_meV_per_atom": 11, "magnetic_order": "none"}, "notes_on_the_results": {"notes": ["With a least direct gap of only 1.62 eV in r²SCAN+rVV10, the Raman strengths are rough, and in our test a gap of 1.2 eV gave ZnO the wrong strongest line. They grow fast as a gap narrows, so any error in the gap shows in them, and a laser of 2.33 eV that is near the real gap, or above it, gives other strengths, by resonance.", "Polar modes are given at their transverse frequencies, with only the Raman area that is scattered within about 15 cm⁻¹ of those. Their longitudinal and oblique waves scatter at other frequencies, up to 377 cm⁻¹, and are left out of the lines, the total and the shares.", "A separate calculation of its harmonic spectrum, by frozen waves, found no imaginary mode at its own wavevectors."]}, "run_times": {"this_property": ["r²SCAN+rVV10 finite-difference Γ-point phonons with their ground state (4 atoms, 196 k-points): 19 s on 16 vCPUs (AMD EPYC).", "r²SCAN DFPT permittivity and Born charges with their ground state (4 atoms, 196 k-points, 9×9×9 k-mesh for the density and further k-points of its own for the field's response): 51 s on 4 vCPUs (AMD EPYC).", "r²SCAN DFPT Raman tensors and χ⁽²⁾ with their ground state (4 atoms, 6×6×6 k-mesh, 12×12×12 k-mesh for the density and further k-points of its own for the field's response): 2.4 min on 16 vCPUs (AMD EPYC).", "Together these used 46 vCPU-minutes."]}}